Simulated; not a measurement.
{"material": "amorphous Si₀.₈P₀.₂O₂.₁ on GaAs", "family": "amorphous insulators on silicon, germanium and other cubic channels", "design": {"channel": "GaAs", "host": "Si", "guest": "P", "share": 0.2, "nitrogen": 0}, "what": "one periodic stack of amorphous Si₀.₈P₀.₂O₂.₁ and GaAs(001), with two interfaces", "formula": "Ga48As40O117P10Si40", "method": "A stack is periodic, with two abrupt interfaces on GaAs(001), and has no native oxide, interlayer, hydrogen or fixed charge. Both of the channel's faces end in Ga. The insulator has just enough extra anions to take the electrons of the faces' cut bonds. The insulator was melted and quenched between the faces by the learned potential PET-MAD, with every mass set to 25 u, under restraints that keep the channel whole, its back bonds free of anions, the anions apart and the film unpolarised. Then r²SCAN relaxed it for up to about eight steps at one k-point, with the channel's inner planes held, and lined up the two sides by the potentials at their atoms. The insulator's edges are medians over 6 cells of the glass alone, which PET-MAD quenched and r²SCAN relaxed. They are from PBE0 with 1/ε∞ of exact exchange, in one snapshot of PET-MAD's zero-point and 300 K vibrations. The channel's edges are HSE06's at r²SCAN's lattice, with the valence edge raised as spin–orbit coupling raises r²SCAN's. The code is our DFT code, but for the channel's lattice and spin–orbit shift and the glass's ε∞, which are VASP's.", "check_against_measurements": {"summary": "This method failed its check, against internal photoemission from one group on 12 channels and photoemission from seven groups on silicon. Between channels, a change in the insulator's conduction edge over the channel's valence edge was 0.68 eV off (root mean square), where 0.5 was allowed and predicting no change gives 0.70. A change of insulator was 0.69 eV off for electrons, against 0.64, and 0.87 for holes, against 0.92. Without silica, both were about twice as far off as predicting no change. Against internal photoemission, the conduction edges of insulators other than silica lay 0.5 eV too low on silicon, on average, and 0.5 eV too high on germanium. Barriers for holes were 0.7 eV too high on average, and Al₂O₃'s and HfO₂'s on silicon 0.9 to 2.3 eV too high. Nine of the alloy channels weren't compared, SiGe among them. The channel's gap, which the barrier for electrons subtracts, is unchecked, as are the density, the permittivity and the bonds.", "properties": {}}, "caveats": ["The potential feels no long-range field, and it sets where the ions near the interface end up, and so the interface's dipole. Melting eight pairs again in r²SCAN moved their mean barriers by up to 0.7 eV, and the standard errors leave that out.", "A stack has a gap if r²SCAN gives it over 0.3 eV at its one k-point. The others are averaged in, and the mean is unsound if they are the majority.", "By our own rule, a cell is partly crystallised if its cations' strongest Bragg peak is over half a perfect crystal's. Glassy ones have 0.15 to 0.4 of it, and some lie between.", "The hybrid's gaps of these glasses can miss those of real films by about 2 eV either way. Silica's is 9.9 eV against a measured 8.9 (Afanas'ev and Stesmans, 2000)."], "this_stack": {"electron_barrier_ev": 3.952, "hole_barrier_ev": 4.042, "r2scan_gap_at_one_k_point_ev": 1.581}, "mean_of_all_stacks": {"electron_barrier_ev": 3.661, "hole_barrier_ev": 4.335, "percent_with_a_gap": 50.0}, "partly_crystallised": false, "strongest_bragg_peak_of_the_cations": 0.223, "mean_atom_of_the_channel_faces": {"bonds_to_insulator_anions": 1.938, "bonds_to_insulator_cations": 0.062, "bonds_along_the_face": 0.0, "share_with_under_four_bonds": 0.188}, "largest_force_left_ev_angstrom": 0.267, "quench_ps": 13.8, "structure_from_learned_potential": {"lattice_angstrom": [[11.336, 0.0, 0.0], [0.0, 11.336, 0.0], [0.0, 0.0, 35.095]], "sites_fractional": [["Ga", 0.0009, 0.9726, 0.4239], ["Ga", 0.2511, 0.3599, 0.4222], ["Ga", 0.9672, 0.4959, 0.4068], ["Ga", 0.2937, 0.7494, 0.3963], ["Ga", 0.5053, 0.0563, 0.3907], ["Ga", 0.7865, 0.268, 0.4048], ["Ga", 0.506, 0.4815, 0.3877], ["Ga", 0.7216, 0.7447, 0.3983], ["As", 0.1199, 0.3896, 0.3675], ["As", 0.3432, 0.1501, 0.3631], ["As", 0.1359, 0.8808, 0.3699], ["As", 0.3788, 0.6122, 0.3525], ["As", 0.6427, 0.3545, 0.3588], ["As", 0.8903, 0.1105, 0.3709], ["As", 0.6207, 0.895, 0.3613], ["As", 0.8741, 0.6383, 0.3646], ["Ga", 0.0043, 0.2434, 0.327], ["Ga", 0.2498, 0.004, 0.3238], ["Ga", 0.0102, 0.759, 0.3257], ["Ga", 0.2389, 0.4939, 0.3206], ["Ga", 0.4934, 0.242, 0.3222], ["Ga", 0.7597, 0.0086, 0.3234], ["Ga", 0.5047, 0.7555, 0.3206], ["Ga", 0.7538, 0.5036, 0.323], ["As", 0.125, 0.125, 0.2826], ["As", 0.375, 0.375, 0.2826], ["As", 0.125, 0.625, 0.2826], ["As", 0.375, 0.875, 0.2826], ["As", 0.625, 0.125, 0.2826], ["As", 0.875, 0.375, 0.2826], ["As", 0.625, 0.625, 0.2826], ["As", 0.875, 0.875, 0.2826], ["Ga", 0.0, 0.0, 0.2423], ["Ga", 0.25, 0.25, 0.2423], ["Ga", 0.0, 0.5, 0.2423], ["Ga", 0.25, 0.75, 0.2423], ["Ga", 0.5, 0.0, 0.2423], ["Ga", 0.75, 0.25, 0.2423], ["Ga", 0.5, 0.5, 0.2423], ["Ga", 0.75, 0.75, 0.2423], ["As", 0.125, 0.375, 0.2019], ["As", 0.375, 0.125, 0.2019], ["As", 0.125, 0.875, 0.2019], ["As", 0.375, 0.625, 0.2019], ["As", 0.625, 0.375, 0.2019], ["As", 0.875, 0.125, 0.2019], ["As", 0.625, 0.875, 0.2019], ["As", 0.875, 0.625, 0.2019], ["Ga", 0.0, 0.25, 0.1615], ["Ga", 0.25, 0.0, 0.1615], ["Ga", 0.0, 0.75, 0.1615], ["Ga", 0.25, 0.5, 0.1615], ["Ga", 0.5, 0.25, 0.1615], ["Ga", 0.75, 0.0, 0.1615], ["Ga", 0.5, 0.75, 0.1615], ["Ga", 0.75, 0.5, 0.1615], ["As", 0.125, 0.125, 0.1211], ["As", 0.375, 0.375, 0.1211], ["As", 0.125, 0.625, 0.1211], ["As", 0.375, 0.875, 0.1211], ["As", 0.625, 0.125, 0.1211], ["As", 0.875, 0.375, 0.1211], ["As", 0.625, 0.625, 0.1211], ["As", 0.875, 0.875, 0.1211], ["Ga", 0.9993, 0.002, 0.0818], ["Ga", 0.2476, 0.2545, 0.0816], ["Ga", 0.9947, 0.5083, 0.0817], ["Ga", 0.2482, 0.7541, 0.0815], ["Ga", 0.4966, 0.0099, 0.0808], ["Ga", 0.7446, 0.2518, 0.0799], ["Ga", 0.5007, 0.4986, 0.0784], ["Ga", 0.7429, 0.757, 0.0808], ["As", 0.132, 0.3921, 0.0415], ["As", 0.3835, 0.1486, 0.042], ["As", 0.1333, 0.8903, 0.0434], ["As", 0.3694, 0.6302, 0.0387], ["As", 0.6253, 0.3744, 0.0354], ["As", 0.867, 0.1186, 0.0399], ["As", 0.6214, 0.89, 0.0378], ["As", 0.8736, 0.6409, 0.0427], ["Ga", 0.9737, 0.2854, 0.0151], ["Ga", 0.2741, 0.0086, 0.0052], ["Ga", 0.0094, 0.7664, 0.0049], ["Ga", 0.2066, 0.5595, 0.9992], ["Ga", 0.4881, 0.2671, 0.9901], ["Ga", 0.7201, 0.0264, 0.9914], ["Ga", 0.4559, 0.7964, 0.0053], ["Ga", 0.7658, 0.5043, 0.0028], ["O", 0.3251, 0.9294, 0.5984], ["O", 0.8663, 0.3119, 0.5101], ["O", 0.6231, 0.5626, 0.6559], ["O", 0.9405, 0.4667, 0.8391], ["O", 0.6647, 0.2029, 0.611], ["O", 0.8848, 0.7806, 0.8394], ["Si", 0.6229, 0.832, 0.5396], ["Si", 0.4143, 0.1966, 0.531], ["O", 0.4984, 0.6833, 0.9136], ["Si", 0.8127, 0.4291, 0.5322], ["O", 0.0814, 0.6423, 0.9846], ["O", 0.0594, 0.6509, 0.8167], ["O", 0.3846, 0.8084, 0.7276], ["O", 0.4146, 0.7613, 0.4324], ["O", 0.7515, 0.5709, 0.7195], ["O", 0.2879, 0.3702, 0.7857], ["O", 0.2684, 0.3815, 0.9016], ["O", 0.9797, 0.2017, 0.4625], ["Si", 0.0786, 0.9035, 0.7661], ["Si", 0.1716, 0.2634, 0.5493], ["Si", 0.7439, 0.1034, 0.6315], ["Si", 0.4502, 0.1188, 0.917], ["Si", 0.997, 0.7797, 0.8116], ["P", 0.4825, 0.6167, 0.5461], ["Si", 0.3821, 0.4391, 0.7586], ["Si", 0.161, 0.8026, 0.6905], ["P", 0.9908, 0.5343, 0.8078], ["O", 0.781, 0.7422, 0.6704], ["Si", 0.8363, 0.9478, 0.5028], ["P", 0.1836, 0.4798, 0.9177], ["O", 0.3611, 0.6297, 0.525], ["O", 0.9659, 0.3779, 0.6334], ["O", 0.5725, 0.9289, 0.7244], ["O", 0.119, 0.0254, 0.4552], ["Si", 0.6865, 0.6471, 0.6867], ["O", 0.1358, 0.1997, 0.5899], ["O", 0.4382, 0.5517, 0.7805], ["O", 0.1299, 0.633, 0.5383], ["Si", 0.614, 0.3064, 0.5838], ["Si", 0.1178, 0.1564, 0.4721], ["O", 0.0307, 0.5568, 0.4541], ["O", 0.4196, 0.3597, 0.4226], ["Si", 0.5523, 0.2767, 0.7145], ["O", 0.7575, 0.1146, 0.8974], ["O", 0.9425, 0.8737, 0.9723], ["O", 0.2336, 0.6824, 0.684], ["O", 0.7271, 0.3744, 0.5644], ["O", 0.5371, 0.3611, 0.6784], ["O", 0.538, 0.4015, 0.6074], ["O", 0.1422, 0.5668, 0.8903], ["Si", 0.7613, 0.5967, 0.9201], ["O", 0.9051, 0.3169, 0.7011], ["Si", 0.9855, 0.9508, 0.937], ["O", 0.9286, 0.0856, 0.9441], ["P", 0.1925, 0.0908, 0.9298], ["O", 0.5788, 0.7179, 0.7071], ["P", 0.1918, 0.2198, 0.6311], ["O", 0.8567, 0.3975, 0.4231], ["O", 0.9215, 0.5095, 0.5468], ["O", 0.429, 0.2093, 0.4853], ["O", 0.4485, 0.2449, 0.8951], ["O", 0.5375, 0.0307, 0.8943], ["O", 0.1262, 0.1746, 0.9068], ["O", 0.5353, 0.2356, 0.5521], ["O", 0.7072, 0.5809, 0.962], ["O", 0.1082, 0.8739, 0.8116], ["O", 0.5931, 0.358, 0.47], ["Si", 0.5453, 0.0238, 0.6892], ["O", 0.2578, 0.5195, 0.9524], ["O", 0.3872, 0.5272, 0.6549], ["O", 0.5466, 0.7647, 0.7753], ["Si", 0.3161, 0.9756, 0.6417], ["O", 0.6903, 0.2462, 0.7227], ["Si", 0.542, 0.6339, 0.7966], ["O", 0.7933, 0.0059, 0.6018], ["O", 0.6682, 0.573, 0.7901], ["O", 0.2099, 0.1234, 0.9728], ["O", 0.7099, 0.8092, 0.5752], ["O", 0.6667, 0.5594, 0.8868], ["Si", 0.271, 0.5447, 0.6819], ["O", 0.477, 0.6351, 0.5871], ["O", 0.7157, 0.9007, 0.8725], ["O", 0.5887, 0.6265, 0.3984], ["O", 0.5028, 0.8969, 0.5513], ["O", 0.8747, 0.5115, 0.9166], ["Si", 0.2398, 0.7054, 0.5208], ["O", 0.1605, 0.8475, 0.734], ["O", 0.1279, 0.9655, 0.9337], ["O", 0.7353, 0.5059, 0.5021], ["O", 0.3641, 0.0639, 0.5379], ["Si", 0.7749, 0.5326, 0.7629], ["O", 0.2439, 0.4922, 0.4557], ["P", 0.8268, 0.1672, 0.931], ["O", 0.1428, 0.4868, 0.6712], ["O", 0.4475, 0.3799, 0.9556], ["O", 0.5246, 0.4923, 0.5312], ["O", 0.0772, 0.4033, 0.9361], ["O", 0.747, 0.1832, 0.9658], ["O", 0.4445, 0.9722, 0.6613], ["O", 0.31, 0.4885, 0.7225], ["Si", 0.6702, 0.994, 0.9036], ["O", 0.8459, 0.0948, 0.5097], ["O", 0.5587, 0.1651, 0.4251], ["O", 0.6971, 0.9503, 0.9464], ["O", 0.8927, 0.1852, 0.7605], ["O", 0.9411, 0.5973, 0.6513], ["O", 0.8808, 0.2827, 0.9169], ["O", 0.3117, 0.2833, 0.546], ["O", 0.8081, 0.7261, 0.9104], ["O", 0.5289, 0.5766, 0.4643], ["Si", 0.9361, 0.4033, 0.9363], ["Si", 0.8199, 0.2842, 0.7368], ["Si", 0.3652, 0.9311, 0.5548], ["O", 0.1991, 0.7012, 0.4757], ["O", 0.0703, 0.0425, 0.7593], ["Si", 0.1501, 0.3417, 0.7803], ["O", 0.9556, 0.8251, 0.7689], ["O", 0.361, 0.8947, 0.982], ["O", 0.9131, 0.8048, 0.6125], ["O", 0.1137, 0.3914, 0.5423], ["Si", 0.5987, 0.4845, 0.4906], ["O", 0.2719, 0.1123, 0.6398], ["O", 0.8602, 0.1665, 0.6483], ["Si", 0.0345, 0.176, 0.7669], ["O", 0.8972, 0.5887, 0.7788], ["O", 0.1256, 0.1685, 0.5181], ["Si", 0.5387, 0.6937, 0.4378], ["O", 0.6978, 0.9075, 0.5083], ["O", 0.0802, 0.4673, 0.7816], ["O", 0.2087, 0.2413, 0.4522], ["O", 0.5209, 0.6492, 0.8424], ["P", 0.5112, 0.8062, 0.7334], ["O", 0.085, 0.239, 0.8065], ["O", 0.4976, 0.1463, 0.7071], ["O", 0.898, 0.8993, 0.5423], ["O", 0.0844, 0.2028, 0.6593], ["O", 0.4996, 0.1339, 0.9602], ["O", 0.8931, 0.3929, 0.9818], ["Si", 0.9157, 0.7369, 0.6536], ["O", 0.3191, 0.0582, 0.9148], ["Si", 0.499, 0.268, 0.4503], ["O", 0.1137, 0.2697, 0.741], ["Si", 0.0633, 0.5179, 0.5561], ["P", 0.8605, 0.204, 0.4837], ["O", 0.9368, 0.9104, 0.8965], ["O", 0.7638, 0.2015, 0.4545], ["O", 0.8923, 0.9197, 0.4615], ["P", 0.1595, 0.5957, 0.4497], ["O", 0.2742, 0.8389, 0.5329], ["O", 0.5733, 0.7026, 0.525], ["Si", 0.8358, 0.8257, 0.8794], ["Si", 0.0386, 0.4997, 0.6405], ["P", 0.5333, 0.599, 0.8841], ["O", 0.0211, 0.7934, 0.6785], ["O", 0.7973, 0.3935, 0.7649], ["O", 0.258, 0.3299, 0.6323], ["Si", 0.8322, 0.8803, 0.5837], ["O", 0.1703, 0.6462, 0.4096], ["O", 0.6663, 0.0422, 0.6651], ["O", 0.2178, 0.9028, 0.6636], ["O", 0.6551, 0.7724, 0.4456], ["O", 0.0918, 0.5382, 0.6001], ["Si", 0.4096, 0.3731, 0.9112], ["Si", 0.5161, 0.4675, 0.6481], ["O", 0.4866, 0.345, 0.7492], ["O", 0.4675, 0.4773, 0.8843], ["Si", 0.9525, 0.2654, 0.6611]]}, "structure_after_r2scan": {"lattice_angstrom": [[11.336, 0.0, 0.0], [0.0, 11.336, 0.0], [0.0, 0.0, 35.095]], "sites_fractional": [["Ga", 0.0023, 0.957, 0.4223], ["Ga", 0.243, 0.3434, 0.4217], ["Ga", 0.9551, 0.4797, 0.4051], ["Ga", 0.2883, 0.7366, 0.3969], ["Ga", 0.4977, 0.0383, 0.3889], ["Ga", 0.7788, 0.2506, 0.4043], ["Ga", 0.5018, 0.4713, 0.3915], ["Ga", 0.7191, 0.7364, 0.3978], ["As", 0.113, 0.3799, 0.3673], ["As", 0.3401, 0.1421, 0.3627], ["As", 0.1359, 0.8732, 0.3693], ["As", 0.3752, 0.6005, 0.3536], ["As", 0.6377, 0.3482, 0.36], ["As", 0.8894, 0.1, 0.3703], ["As", 0.619, 0.8866, 0.3606], ["As", 0.8711, 0.6306, 0.3643], ["Ga", 0.9999, 0.2381, 0.3267], ["Ga", 0.2469, 0.9998, 0.323], ["Ga", 0.0072, 0.7537, 0.3256], ["Ga", 0.2326, 0.4877, 0.3208], ["Ga", 0.4902, 0.2393, 0.3225], ["Ga", 0.757, 0.0055, 0.3231], ["Ga", 0.4992, 0.7478, 0.3213], ["Ga", 0.7485, 0.499, 0.3232], ["As", 0.125, 0.125, 0.2826], ["As", 0.375, 0.375, 0.2826], ["As", 0.125, 0.625, 0.2826], ["As", 0.375, 0.875, 0.2826], ["As", 0.625, 0.125, 0.2826], ["As", 0.875, 0.375, 0.2826], ["As", 0.625, 0.625, 0.2826], ["As", 0.875, 0.875, 0.2826], ["Ga", 0.0, 0.0, 0.2423], ["Ga", 0.25, 0.25, 0.2423], ["Ga", 0.0, 0.5, 0.2423], ["Ga", 0.25, 0.75, 0.2423], ["Ga", 0.5, 0.0, 0.2423], ["Ga", 0.75, 0.25, 0.2423], ["Ga", 0.5, 0.5, 0.2423], ["Ga", 0.75, 0.75, 0.2423], ["As", 0.125, 0.375, 0.2019], ["As", 0.375, 0.125, 0.2019], ["As", 0.125, 0.875, 0.2019], ["As", 0.375, 0.625, 0.2019], ["As", 0.625, 0.375, 0.2019], ["As", 0.875, 0.125, 0.2019], ["As", 0.625, 0.875, 0.2019], ["As", 0.875, 0.625, 0.2019], ["Ga", 0.0, 0.25, 0.1615], ["Ga", 0.25, 0.0, 0.1615], ["Ga", 0.0, 0.75, 0.1615], ["Ga", 0.25, 0.5, 0.1615], ["Ga", 0.5, 0.25, 0.1615], ["Ga", 0.75, 0.0, 0.1615], ["Ga", 0.5, 0.75, 0.1615], ["Ga", 0.75, 0.5, 0.1615], ["As", 0.125, 0.125, 0.1211], ["As", 0.375, 0.375, 0.1211], ["As", 0.125, 0.625, 0.1211], ["As", 0.375, 0.875, 0.1211], ["As", 0.625, 0.125, 0.1211], ["As", 0.875, 0.375, 0.1211], ["As", 0.625, 0.625, 0.1211], ["As", 0.875, 0.875, 0.1211], ["Ga", 0.9955, 0.0063, 0.0812], ["Ga", 0.2465, 0.2548, 0.0819], ["Ga", 0.9966, 0.505, 0.0813], ["Ga", 0.2487, 0.751, 0.0814], ["Ga", 0.498, 0.0067, 0.0809], ["Ga", 0.7505, 0.2469, 0.08], ["Ga", 0.5027, 0.4953, 0.0786], ["Ga", 0.7478, 0.7533, 0.0806], ["As", 0.1328, 0.3876, 0.0406], ["As", 0.3743, 0.1366, 0.0426], ["As", 0.124, 0.8806, 0.0437], ["As", 0.3679, 0.621, 0.0387], ["As", 0.624, 0.3648, 0.0359], ["As", 0.8619, 0.1115, 0.0386], ["As", 0.6225, 0.8916, 0.0365], ["As", 0.8694, 0.6297, 0.0414], ["Ga", 0.9729, 0.2755, 0.0176], ["Ga", 0.264, 0.9934, 0.0062], ["Ga", 0.0076, 0.7498, 0.0043], ["Ga", 0.2104, 0.5471, 0.997], ["Ga", 0.4834, 0.2496, 0.9939], ["Ga", 0.6502, 0.0199, 0.9805], ["Ga", 0.4548, 0.7905, 0.0098], ["Ga", 0.7628, 0.49, 0.0015], ["O", 0.3365, 0.8764, 0.5957], ["O", 0.855, 0.284, 0.5103], ["O", 0.6074, 0.5214, 0.6519], ["O", 0.9164, 0.4366, 0.8341], ["O", 0.6587, 0.1654, 0.6079], ["O", 0.8823, 0.7539, 0.8368], ["Si", 0.6134, 0.8022, 0.532], ["Si", 0.4044, 0.1667, 0.5297], ["O", 0.4982, 0.6675, 0.908], ["Si", 0.8005, 0.4011, 0.5315], ["O", 0.0833, 0.628, 0.9842], ["O", 0.0448, 0.615, 0.8117], ["O", 0.3718, 0.767, 0.728], ["O", 0.4087, 0.738, 0.4344], ["O", 0.7291, 0.5274, 0.7165], ["O", 0.2772, 0.3292, 0.7849], ["O", 0.265, 0.3553, 0.9023], ["O", 0.9725, 0.1785, 0.4628], ["Si", 0.0699, 0.8663, 0.761], ["Si", 0.1666, 0.2433, 0.548], ["Si", 0.7297, 0.0594, 0.6282], ["Si", 0.4511, 0.0947, 0.9171], ["Si", 0.9897, 0.7467, 0.8076], ["P", 0.4672, 0.5927, 0.5398], ["Si", 0.371, 0.3937, 0.7566], ["Si", 0.1464, 0.7505, 0.6862], ["P", 0.9757, 0.4988, 0.8034], ["O", 0.7667, 0.697, 0.6671], ["Si", 0.8326, 0.9217, 0.5004], ["P", 0.1795, 0.4564, 0.9162], ["O", 0.3444, 0.6027, 0.5196], ["O", 0.9491, 0.33, 0.6305], ["O", 0.5606, 0.8868, 0.7217], ["O", 0.1199, 0.011, 0.4536], ["Si", 0.6688, 0.6051, 0.6832], ["O", 0.132, 0.1974, 0.5911], ["O", 0.4317, 0.5094, 0.7754], ["O", 0.1173, 0.6095, 0.5389], ["Si", 0.6047, 0.2701, 0.5818], ["Si", 0.1117, 0.1391, 0.4724], ["O", 0.0194, 0.5393, 0.4518], ["O", 0.4099, 0.3359, 0.4238], ["Si", 0.541, 0.232, 0.7132], ["O", 0.7582, 0.0899, 0.8953], ["O", 0.9424, 0.8445, 0.9685], ["O", 0.2165, 0.6278, 0.6841], ["O", 0.7132, 0.3473, 0.5635], ["O", 0.5333, 0.3205, 0.6776], ["O", 0.5218, 0.3586, 0.6057], ["O", 0.136, 0.5339, 0.8863], ["Si", 0.7595, 0.5725, 0.9173], ["O", 0.8888, 0.2648, 0.698], ["Si", 0.983, 0.9261, 0.9347], ["O", 0.9254, 0.0594, 0.9428], ["P", 0.191, 0.068, 0.929], ["O", 0.5598, 0.6787, 0.7017], ["P", 0.1856, 0.1742, 0.6324], ["O", 0.8467, 0.3813, 0.4227], ["O", 0.9102, 0.4807, 0.5461], ["O", 0.4166, 0.174, 0.4838], ["O", 0.4486, 0.2232, 0.8977], ["O", 0.5358, 0.0135, 0.8911], ["O", 0.1322, 0.1505, 0.9036], ["O", 0.5288, 0.2017, 0.5492], ["O", 0.7048, 0.5593, 0.9592], ["O", 0.1045, 0.8357, 0.8059], ["O", 0.5838, 0.3242, 0.4708], ["Si", 0.5298, 0.9821, 0.687], ["O", 0.2548, 0.5075, 0.9491], ["O", 0.373, 0.4807, 0.6526], ["O", 0.5446, 0.7188, 0.7712], ["Si", 0.3035, 0.9223, 0.6374], ["O", 0.677, 0.1955, 0.7224], ["Si", 0.535, 0.5895, 0.7933], ["O", 0.7712, 0.9588, 0.5985], ["O", 0.6614, 0.5269, 0.7884], ["O", 0.2012, 0.104, 0.9719], ["O", 0.6978, 0.7658, 0.5672], ["O", 0.6643, 0.5345, 0.8841], ["Si", 0.2558, 0.491, 0.6797], ["O", 0.4663, 0.6142, 0.5806], ["O", 0.7151, 0.8775, 0.8677], ["O", 0.5839, 0.6266, 0.3935], ["O", 0.4961, 0.8736, 0.5424], ["O", 0.872, 0.4855, 0.9144], ["Si", 0.2241, 0.6814, 0.5189], ["O", 0.1458, 0.8084, 0.7279], ["O", 0.1259, 0.9435, 0.9314], ["O", 0.7252, 0.4783, 0.501], ["O", 0.3492, 0.0378, 0.5401], ["Si", 0.7635, 0.4892, 0.7591], ["O", 0.2359, 0.4838, 0.4517], ["P", 0.8242, 0.1407, 0.9301], ["O", 0.1282, 0.4337, 0.6674], ["O", 0.4374, 0.3544, 0.9581], ["O", 0.5083, 0.4682, 0.5254], ["O", 0.0747, 0.383, 0.9366], ["O", 0.7391, 0.1574, 0.9633], ["O", 0.4246, 0.9318, 0.661], ["O", 0.2956, 0.434, 0.72], ["Si", 0.6683, 0.9701, 0.8986], ["O", 0.8393, 0.0678, 0.509], ["O", 0.5517, 0.1424, 0.4239], ["O", 0.6853, 0.9233, 0.9413], ["O", 0.883, 0.1414, 0.7592], ["O", 0.9232, 0.5489, 0.6465], ["O", 0.8796, 0.258, 0.9181], ["O", 0.3072, 0.2598, 0.5448], ["O", 0.806, 0.7018, 0.907], ["O", 0.5329, 0.5401, 0.4547], ["Si", 0.933, 0.3812, 0.9366], ["Si", 0.8074, 0.2364, 0.7349], ["Si", 0.3595, 0.9002, 0.5516], ["O", 0.1775, 0.6851, 0.475], ["O", 0.0654, 0.0055, 0.7543], ["Si", 0.1392, 0.3021, 0.7789], ["O", 0.9447, 0.7921, 0.7652], ["O", 0.3622, 0.8864, 0.9843], ["O", 0.8946, 0.758, 0.6082], ["O", 0.1075, 0.3684, 0.5368], ["Si", 0.5911, 0.4554, 0.487], ["O", 0.238, 0.048, 0.6302], ["O", 0.851, 0.1142, 0.6445], ["Si", 0.0256, 0.1366, 0.7644], ["O", 0.8893, 0.5476, 0.771], ["O", 0.1191, 0.1431, 0.5189], ["Si", 0.5364, 0.6756, 0.4357], ["O", 0.6935, 0.8837, 0.504], ["O", 0.0708, 0.4276, 0.7807], ["O", 0.1964, 0.2345, 0.4549], ["O", 0.5113, 0.6065, 0.8386], ["P", 0.4995, 0.7639, 0.7309], ["O", 0.076, 0.1966, 0.8043], ["O", 0.4824, 0.1045, 0.7047], ["O", 0.8897, 0.8659, 0.5397], ["O", 0.0724, 0.1582, 0.658], ["O", 0.5083, 0.1076, 0.9612], ["O", 0.8904, 0.3776, 0.9819], ["Si", 0.8993, 0.6891, 0.6491], ["O", 0.3216, 0.0336, 0.9173], ["Si", 0.4871, 0.2399, 0.4498], ["O", 0.1006, 0.2347, 0.7389], ["Si", 0.0529, 0.4892, 0.5538], ["P", 0.8524, 0.1776, 0.4831], ["O", 0.9339, 0.8888, 0.8936], ["O", 0.758, 0.1764, 0.4534], ["O", 0.8933, 0.8999, 0.4594], ["P", 0.1459, 0.5826, 0.4468], ["O", 0.2627, 0.814, 0.5303], ["O", 0.5548, 0.6768, 0.5161], ["Si", 0.8343, 0.8023, 0.8766], ["Si", 0.0225, 0.4514, 0.6374], ["P", 0.531, 0.5732, 0.8819], ["O", 0.0072, 0.7421, 0.6736], ["O", 0.7868, 0.3504, 0.7609], ["O", 0.2731, 0.2608, 0.6446], ["Si", 0.8171, 0.8373, 0.5793], ["O", 0.1554, 0.6417, 0.4081], ["O", 0.6479, 0.002, 0.6614], ["O", 0.2077, 0.8396, 0.6565], ["O", 0.6525, 0.7506, 0.4462], ["O", 0.0832, 0.4917, 0.5982], ["Si", 0.4046, 0.3504, 0.9135], ["Si", 0.503, 0.4225, 0.6467], ["O", 0.4744, 0.2982, 0.7479], ["O", 0.4656, 0.4526, 0.8871], ["Si", 0.939, 0.2165, 0.6581]]}, "definitions": "The barrier for holes is the channel's valence edge less the insulator's, and that for electrons is the insulator's conduction edge less the channel's. By our own rule, the glass's valence edge passes over one filled level for every 20 anions, which in oxides usually puts it 0.2 to 0.7 eV under the highest, and with nitrogen can put it further. Its conduction edge passes over up to as many empty levels that are spread over fewer than ten atoms.", "run_times": ["r²SCAN and HSE06 on the channel's crystal in our DFT code (8 atoms): 46 s on 16 vCPUs (Intel Xeon).", "melt, quench and vibrations of the glass with PET-MAD, 6 runs (124 atoms): 1,257 to 6,115 s each on 4 vCPUs (AMD EPYC, Intel Xeon).", "r²SCAN relaxation of the glass in our DFT code, 6 runs (124 atoms): 129 to 330 s each on 16 vCPUs (AMD EPYC, Intel Xeon).", "levels of the glass in our DFT code, once with HSE06 and twice with dielectric-dependent PBE0, 6 runs (124 atoms): 301 to 378 s each on 16 vCPUs (AMD EPYC).", "melt and quench of the insulator on the channel with PET-MAD, 10 runs (255 atoms): 1,343 to 5,840 s each on 16 vCPUs (AMD EPYC).", "r²SCAN relaxation of the stack in our DFT code, 10 runs (255 atoms): 295 to 1,275 s each on 16 vCPUs (AMD EPYC, Intel Xeon)."]}